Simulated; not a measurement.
{"formula": "La5PdGe2", "space_group": "Pbam", "property": "electric field gradients and quadrupole couplings", "method": {"name": "r²SCAN", "program": "our DFT code", "known_error": "In our tests on 74 crystals, 83 quadrupole couplings of various elements lay typically 10% from the measured ones, and within 25% four times in five, though small ones can be far off."}, "notes": ["The gradients are for atoms at rest. Vzz is the tensor's principal value of largest size. A coupling is the size of eQVzz/h, for the isotope's tabulated quadrupole moment Q (Stone, IAEA, INDC(NDS)-0833, 2021). A site's number counts its element's sites in the structure's order.", "The gradient at Pd is what is left of large parts that cancel. In our repeats of gradients over 0.3 × 10²¹ V/m² that passed our other checks, our DFT code's and VASP's sizes differed by over a quarter at 3 of 36 sites of Pd and 12 of 55 of Pt."], "caution": "Some of these results are doubtful; see the notes after them.", "structure": {"cell": {"a": 8.098, "b": 12.7, "c": 4.62}, "sites": [["La", "2a", 0, 0, 0], ["La", "4g", 0.1683, 0.2817, 0], ["La", "4h", 0.1868, 0.5698, 0.5], ["Pd", "2c", 0, 0.5, 0], ["Ge", "4h", 0.0586, 0.829, 0.5]], "relaxed_in": "r²SCAN", "starting_structure": "a guess, made by putting other elements into a known structure and scaling its cell"}, "values": {"sites": {"La1": {"Vzz_1e21_V_per_m2": 24.0, "asymmetry": 0.35, "Vzz_axis": "at 89° to its shortest bond (to Ge)", "isotope": "139La", "quadrupole_coupling_size_MHz": 120, "highest_NQR_line_MHz": 25.3}, "La2": {"Vzz_1e21_V_per_m2": 9.17, "asymmetry": 0.53, "Vzz_axis": "towards a neighbouring Pd", "isotope": "139La", "quadrupole_coupling_size_MHz": 45.7, "highest_NQR_line_MHz": 9.5}, "La3": {"Vzz_1e21_V_per_m2": 6.09, "asymmetry": 0.61, "Vzz_axis": "at 54° to its shortest bond (to Pd)", "isotope": "139La", "quadrupole_coupling_size_MHz": 30.3, "highest_NQR_line_MHz": 6.24}, "Pd": {"Vzz_1e21_V_per_m2": -10.5, "asymmetry": 0.88, "isotope": "105Pd", "quadrupole_coupling_size_MHz": 167, "highest_NQR_line_MHz": 45.1}, "Ge": {"Vzz_1e21_V_per_m2": -3.4, "asymmetry": 0.98, "isotope": "73Ge", "quadrupole_coupling_size_MHz": 16.1, "highest_NQR_line_MHz": 2.46}}}, "ground_state": {"method": "r²SCAN", "program": "our DFT code", "energy_above_hull_meV_per_atom": 22, "magnetic_order": "none"}, "notes_on_the_results": {"notes": ["At Pd and Ge, a coarser mesh of k-points may change the gradient by up to a quarter, or by 0.04 × 10²¹ V/m² where it is small.", "Where the asymmetry is near 1, Vzz's sign and axis say little."]}, "run_times": {"this_property": ["Our DFT code, r²SCAN single point with electric field gradients, 2 runs (16 atoms): 36 s (192 k-points) and 40 s (384 k-points) on 16 vCPUs (Intel Xeon)."]}}